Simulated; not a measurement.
{"formula": "MgBe2As2", "space_group": "P-3m1", "property": "electronic permittivity and Born charges", "method": {"name": "HSE06 perturbation theory, with the ions held, on the structure from r²SCAN", "program": "dft", "known_error": "In our tests of HSE06 on 19 crystals without moments, the electronic permittivity was typically 2% from the measured one, and at worst 35% too low."}, "notes": ["The indices and the reflectance, at normal incidence, hold well below the gap and above the vibrations, and the polarisability is by Clausius and Mossotti's relation. A single permittivity is a mean over directions, and the single index and the reflectance follow from the mean electronic permittivity. The principal indices are listed lowest first, and the birefringence is their spread.", "Tensors have x along a and y in the plane of a and b, and a Born tensor is that of the atom at its site's listed position, with a row for each direction of the field.", "The structure's stability wasn't tested in HSE06."], "caution": "Some of these results are doubtful; see the notes after them.", "structure": {"cell": {"a": 3.779, "c": 6.416}, "sites": [["Mg", "1a", 0, 0, 0], ["Be", "2d", "1/3", "2/3", 0.375], ["As", "2d", "1/3", "2/3", 0.7362]], "relaxed_in": "r²SCAN", "starting_structure": "a calculated one from the Materials Project"}, "values": {"electronic_permittivity": 9.47, "refractive_index": 3.08, "principal_refractive_indices": [3.068, 3.068, 3.099], "birefringence": 0.031, "reflectance_below_the_gap": 0.26, "electronic_polarisability_Å3_per_formula_unit": 14.0, "electronic_permittivity_tensor": [[9.41, 0, 0], [0, 9.41, 0], [0, 0, 9.6]], "born_charges_e": [{"site": "Mg", "mean": 2.76, "tensor": [[2.47, 0, 0], [0, 2.47, 0], [0, 0, 3.34]]}, {"site": "Be", "mean": 1.41, "tensor": [[1.47, 0, 0], [0, 1.47, 0], [0, 0, 1.29]]}, {"site": "As", "mean": -2.79, "tensor": [[-2.7, 0, 0], [0, -2.7, 0], [0, 0, -2.96]]}]}, "ground_state": {"method": "r²SCAN", "program": "dft", "energy_above_hull_meV_per_atom": 0, "magnetic_order": "none"}, "notes_on_the_results": {"notes": ["Where the gap without exact exchange is narrow or closed, as it is here, HSE06's electronic permittivity can be far off.", "The remaining notes are on the crystal's structure and ground state.", "At its size, the gap in r²SCAN is typically 20 to 40% too narrow, by our tests, and can be under half the real one."]}, "run_times": {"this_property": ["HSE06 single point (5 atoms, 75 k-points): 7 s on 16 vCPUs (AMD EPYC).", "HSE06 DFPT permittivity and Born charges with their ground state (5 atoms, 75 k-points, 600-point k-mesh for the field's response in a reduced basis, 1,568-point k-mesh for the sum of the electric susceptibility, 32-point k-mesh for the exact exchange in that response): 4.4 min on 16 vCPUs (AMD EPYC).", "Together these used 73 vCPU-minutes."]}}